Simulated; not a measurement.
{"formula": "GdNi2O4", "space_group": "C2/c", "property": "band gap and magnetic moments under pressure", "method": {"name": "r²SCAN+U (U = 2.4 eV on Ni), from cells of slightly less and more volume with the shape and atoms relaxed, at 0 K", "program": "dft", "known_error": "In our tests of r²SCAN on nine mostly stiff crystals without moments, the gap's dE/d ln V was on average 1.0 eV from the measured one and its dE/dP 7 meV per GPa, though a soft crystal's error per GPa can be many times that, and those tests say nothing of a magnet's slopes."}, "notes": ["The remaining notes are on the crystal's structure and ground state.", "In our tests on oxides, the gap in r²SCAN with a U missed measured ones by 0.5 eV on average, and was about as often too wide as too narrow.", "r²SCAN+U can choose the wrong magnetic order, or give one to a crystal that really has none.", "With a U, an order of the d orbitals can distort a crystal far more than it really does."], "values": {"gap_slope_with_pressure_meV_per_GPa": -19.2, "gap_slope_with_log_volume_eV": 3.02, "least_direct_gap_slope_with_log_volume_eV": 3.0, "log_moment_slope_with_log_volume": 0.11, "hydrostatic_bulk_modulus_GPa": 157}, "structure": {"cell": {"a": 7.392, "b": 9.71, "c": 5.692, "beta": 130.28}, "sites": [["Gd", "4e", 0, 0.372, 0.25], ["Ni", "4a", 0, 0, 0], ["Ni", "4c", 0.25, 0.25, 0], ["O", "8f", 0.109, 0.1813, 0.5893], ["O", "8f", 0.2043, 0.4356, 0.7901]], "relaxed_in": "r²SCAN+U (U = 2.4 eV on Ni)", "starting_structure": "a guess, made by putting other elements into another crystal's structure, and relaxing or resizing it with learned potentials"}, "ground_state": {"method": "r²SCAN+U", "program": "dft", "energy_above_hull_meV_per_atom": 118, "band_gap_eV": 1.26, "magnetic_order": "antiferromagnetic"}, "notes_on_the_results": {"notes": ["With 2% less and more volume (steps of 0.02 in ln V), and the shape and atoms relaxed, in the same magnetic order, the pressure changes by +3.27 and −3.01 GPa, which is a bulk modulus of 157 GPa. Each 1% of volume changes a by 0.55%, b by 0.15% and c by 0.53%, and the angles too.", "The r²SCAN+U gap changes by −63 meV when squeezed and by +58 meV when stretched, so dE/d ln V is 3.02 eV and dE/dP is −19.2 meV per GPa.", "The least direct gap changes by −62 meV when squeezed and by +58 meV when stretched, so its dE/d ln V is 3.00 eV and its dE/dP is −19.1 meV per GPa.", "The integral of the spin density's size, which is 1.45 μB per atom, changes by −0.22% when squeezed and by +0.22% when stretched, so d ln m/d ln V is 0.11.", "The remaining notes are on the crystal's structure and ground state.", "The crystal's relaxation began in space group I4_1/a with 14 atoms in the primitive cell, and didn't keep that symmetry."]}, "run_times": {"this_property": ["r²SCAN+U relaxation in a fixed cell, 7 runs (14 atoms, 288 k-points, spin-polarised): from 55 s (1 step) to 3.6 min (5 steps) on 16 vCPUs (AMD EPYC), summing to 15 min.", "r²SCAN+U single point with band energies, 3 runs (14 atoms, 288 k-points, bands at 126 k-points, spin-polarised): 45 to 86 s each on 16 vCPUs (AMD EPYC), summing to 3.1 min.", "Together these used 4.9 vCPU-hours."]}}